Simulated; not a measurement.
{"property": "energy of a planar fault in a random alloy", "host": "Ru", "host_structure": "hcp", "alloy": "Ru(1−x)Ti(x) at x = 0.083", "fault": "I2 stacking fault on (0 0 0 1)", "series": ["The I2 stacking fault on (0 0 0 1) in hcp Ru(1−x)Ti(x)", "The I2 stacking fault on (0 0 0 1) in hcp Ru with a guest on a twelfth of the sites of Ru"], "definition": "The energy is the excess over the same cell before it slips, for each unit of area. It's the mean over six planes, each slipped in turn, with no atoms changing places, and so with no segregation. The alloy is taken as random, in the host's structure, and needn't be stable so.", "method": "r²SCAN, with plane waves and PAW, in a leaning periodic cell of 72 atoms with no vacuum, and one fault in its 13 Å. The cell is a special quasirandom one of our own making, with as many guests in each plane, annealed so that their pairs, and the changes in those on slipping, are near a random alloy's. Its volume and c/a and atoms were relaxed. After each slip the atoms and the cell's height relaxed again. The plane waves faded out smoothly about a cutoff of 450 eV, with Gaussian smearing of 0.2 eV, and energies are taken to zero width. It was relaxed on 3×3×2 k-points, and its energy is on 6×6×4. The DFT code's search for lower electronic states ran on each final structure, on the coarser mesh, and included magnetic ones. PBEsol and RPBE repeated every slip as single points on r²SCAN's structures, at 360 and 360 eV. The structures were scaled by 0.996 for PBEsol and 1.011 for RPBE, which brings the pure host to that functional's own volume. There is no spin–orbit coupling, and no vibration or temperature. r²SCAN took 3 such cells, from different seeds, and the energy is their mean. The other methods took the first alone, and add r²SCAN's change from that to the mean. The details below are the first's.", "known_errors": "The changes from the pure host missed their check against six measured alloys, of Cu, Ag, Ni and Ge. All fell, as measured, but five fell too far, and the median error was 91% (19 mJ/m²). In Cu that can take the energy below zero, where the measured ones stay positive. The one semiconductor was GeSi, whose measured change is within its own error. Real alloys needn't be random. Denser k-meshes moved three metallic alloys' energies by about 2 mJ/m² or less, which is up to a third of a small one. Six pure metals in this short cell were within 3 mJ/m² of their own records, which is 16% for Ag. Dilute cells from different seeds can be alike, and then understate the error. ", "fault_energy_mJ_per_m2": {"r2SCAN": 508, "PBEsol": 506, "RPBE": 447}, "agreement": "The methods agree on the sign. They span 61, or 13% of their mean size.", "by_cell_r2SCAN_mJ_per_m2": [503, 507, 514], "by_slip_mJ_per_m2": {"r2SCAN": [492, 482, 517, 521, 524, 484], "PBEsol": [490, 480, 516, 519, 518, 482], "RPBE": [431, 423, 455, 457, 459, 425]}, "standard_deviation_of_single_slips_r2SCAN_mJ_per_m2": 19.2, "at_the_fault_r2SCAN": {"on_the_coarser_mesh_mJ_per_m2": 547, "expansion_along_the_normal_ang": 0.07, "bonds_across_a_plane": {"Ru–Ru": {"count": 30.2, "mean_ang": 2.721}, "Ru–Ti": {"count": 5.7, "mean_ang": 2.715}, "Ti–Ti": {"count": 0.2, "mean_ang": 2.832}}}, "before_the_slip_r2SCAN": {"a_ang": 2.712, "c_ang": 4.289, "a_over_the_host's": 1.0028, "bonds_in_the_cell": {"Ru–Ru": {"count": 361.0, "mean_ang": 2.681}, "Ru–Ti": {"count": 70.0, "mean_ang": 2.697}, "Ti–Ti": {"count": 1.0, "mean_ang": 2.823}}, "mean_bader_charges_e": {"Ru": -0.13, "Ti": 1.44}, "cell_ang": [[8.136, -4.697, 0.0], [0.0, 9.395, 0.0], [0.0, 0.0, 12.868]], "atoms_ang": ["Ru 1.330 0.783 1.079", "Ru 2.701 3.162 1.066", "Ru 4.091 0.768 1.083", "Ru 5.389 3.109 1.076", "Ru 6.781 0.782 1.081", "Ti -0.014 7.841 1.071", "Ru 1.366 5.480 1.068", "Ru 2.716 -1.562 1.082", "Ru 4.056 5.483 1.079", "Ru 5.429 -1.568 1.064", "Ru 6.783 -3.906 1.074", "Ru 0.024 3.112 1.080", "Ti 2.734 1.579 3.184", "Ru 4.075 3.934 3.209", "Ru 5.469 1.561 3.184", "Ru 6.785 3.889 3.211", "Ru -0.002 6.265 3.247", "Ru 1.371 -0.790 3.250", "Ru 2.711 6.256 3.190", "Ru 4.071 -0.807 3.236", "Ru 5.419 -3.153 3.213", "Ru 6.792 -0.776 3.203", "Ru -0.014 1.564 3.223", "Ru 1.345 3.920 3.228", "Ru 1.356 0.781 5.408", "Ru 2.686 3.142 5.392", "Ru 4.030 0.759 5.357", "Ti 5.400 3.137 5.352", "Ru 6.780 0.772 5.375", "Ru 0.009 7.819 5.355", "Ru 1.360 5.479 5.370", "Ru 2.708 -1.571 5.339", "Ru 4.060 5.506 5.364", "Ru 5.445 -1.580 5.324", "Ru 6.785 -3.906 5.358", "Ru 0.009 3.128 5.341", "Ru 2.695 1.583 7.508", "Ru 4.073 3.925 7.514", "Ru 5.456 1.578 7.539", "Ru 6.774 3.910 7.515", "Ru -0.008 6.265 7.500", "Ru 1.354 -0.773 7.512", "Ru 2.709 6.256 7.512", "Ti 4.063 -0.748 7.426", "Ru 5.415 -3.143 7.485", "Ru 6.779 -0.779 7.495", "Ru -0.021 1.581 7.509", "Ru 1.345 3.928 7.512", "Ru 1.357 0.785 9.615", "Ru 2.706 3.142 9.635", "Ru 4.059 0.772 9.663", "Ru 5.412 3.126 9.635", "Ru 6.777 0.790 9.649", "Ru 0.000 7.824 9.667", "Ru 1.361 5.485 9.640", "Ru 2.719 -1.565 9.666", "Ru 4.047 5.488 9.651", "Ti 5.476 -1.595 9.719", "Ru 6.791 -3.918 9.640", "Ru 0.027 3.121 9.660", "Ti 2.715 1.574 11.837", "Ru 4.079 3.926 11.778", "Ru 5.450 1.569 11.783", "Ru 6.776 3.911 11.781", "Ru -0.006 6.266 11.766", "Ru 1.365 -0.797 11.768", "Ru 2.713 6.271 11.800", "Ru 4.057 -0.803 11.822", "Ru 5.419 -3.148 11.816", "Ru 6.791 -0.780 11.823", "Ru -0.023 1.573 11.787", "Ru 1.337 3.925 11.789"]}, "run_times": ["r²SCAN relaxation of the perfect crystal, in the DFT code (2 atoms): 19 s on 8 vCPUs (AMD EPYC).", "r²SCAN relaxation and single point of the perfect alloy, in the DFT code, 3 runs (72 atoms): 723 to 786 s each on 16 vCPUs (AMD EPYC).", "r²SCAN relaxation and single point of the alloy, slipped on one plane, in the DFT code, 18 runs (72 atoms): 634 to 878 s each on 16 vCPUs (AMD EPYC).", "PBEsol search for the perfect crystal's volume, in the DFT code (2 atoms): 7 s on 8 vCPUs (AMD EPYC).", "PBEsol single points on r²SCAN's structures, in the DFT code, 7 runs (72 atoms): 207 to 284 s each on 16 vCPUs (AMD EPYC).", "RPBE search for the perfect crystal's volume, in the DFT code (2 atoms): 9 s on 8 vCPUs (AMD EPYC).", "RPBE single points on r²SCAN's structures, in the DFT code, 7 runs (72 atoms): 216 to 234 s each on 16 vCPUs (AMD EPYC)."]}